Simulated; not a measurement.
{"formula": "AuNb2S6", "space_group": "C2/m", "property": "Bader charges", "method": {"name": "r²SCAN+rVV10, with Bader's analysis of the density", "program": "our DFT code", "known_error": "In our tests on over 100 crystals, our DFT code's and VASP's mean charges of an element differed by 0.01 e in the median, and by about 0.3 e at most, in perchlorates, where our DFT code's match a calculation with all the electrons."}, "notes": ["Sites are numbered by element in the order of the structure's list, and are given only where an element's atoms differ by 0.05 e or more.", "A Bader charge is not an oxidation state: in a salt it's usually smaller, and in an alloy it also counts how the atoms share the space.", "Our own script averages the atoms' charges, and gives any maximum of the density on a bond between two like atoms of a non-metal or metalloid to those atoms.", "Electrons between the atoms, as in an electride, count as an atom's unless the density has a maximum there.", "The values leave out spin–orbit coupling."], "structure": {"cell": {"a": 11.951, "b": 3.3, "c": 10.032, "beta": 115.56}, "sites": [["Au", "2a", 0, 0, 0], ["Nb", "4i", 0.3144, 0, 0.705], ["S", "4i", 0.0138, 0, 0.2448], ["S", "4i", 0.2215, 0, 0.1315], ["S", "4i", 0.3405, 0, 0.4585]], "relaxed_in": "r²SCAN+rVV10", "starting_structure": "a calculated one from the Alexandria database"}, "values": {"mean_charges_e": {"Au": 0.23, "Nb": 1.92, "S": -0.68}, "charges_of_unlike_sites_e": {"S1": -0.63, "S2": -0.62, "S3": -0.79}, "mean_basin_volumes_Å3": {"Au": 19.6, "Nb": 11.8, "S": 22.5}}, "ground_state": {"method": "r²SCAN+rVV10", "program": "our DFT code", "energy_above_hull_meV_per_atom": 38, "magnetic_order": "none"}, "run_times": {"this_property": ["Our DFT code, r²SCAN+rVV10 single point with Bader charges (9 atoms, 525 k-points): 11 s on 16 vCPUs (AMD EPYC)."]}}